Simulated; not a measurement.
{"formula": "ZrNiSn", "space_group": "P6_3mc", "property": "electric field gradients and quadrupole couplings", "method": {"name": "r²SCAN", "program": "our DFT code", "known_error": "In our tests on 74 crystals, 83 quadrupole couplings of various elements lay typically 10% from the measured ones, and within 25% four times in five, though small ones can be far off."}, "notes": ["The gradients are for atoms at rest. Vzz is the tensor's principal value of largest size. A coupling is the size of eQVzz/h, for the isotope's tabulated quadrupole moment Q (Stone, IAEA, INDC(NDS)-0833, 2021).", "Spin–orbit coupling is left out, which can move the gradients at and beside Sn. In our tests it moved some heavy elements' by next to nothing, and Bi's in Bi₂Se₃ by over half.", "The gradient at Ni is less sure than the known error says. In our repeats of gradients over 0.3 × 10²¹ V/m² that passed our other checks, our DFT code's and VASP's sizes differed by over a quarter at 17 of 48 sites of Ni and 12 of 44 of Ir, against 4% of all others."], "caution": "Some of these results are doubtful; see the notes after them.", "structure": {"cell": {"a": 4.31, "c": 6.894}, "sites": [["Zr", "2a", 0, 0, 0], ["Ni", "2b", "1/3", "2/3", 0.1423], ["Sn", "2b", "1/3", "2/3", 0.7564]], "relaxed_in": "r²SCAN", "starting_structure": "a calculated one from the Open Quantum Materials Database"}, "values": {"sites": {"Zr": {"Vzz_1e21_V_per_m2": -2.17, "asymmetry": 0.0, "isotope": "91Zr", "quadrupole_coupling_size_MHz": 9.24, "highest_NQR_line_MHz": 2.77}, "Ni": {"Vzz_1e21_V_per_m2": -0.8, "asymmetry": 0.0, "Vzz_axis": "along c (towards a neighbouring Sn)", "isotope": "61Ni", "quadrupole_coupling_size_MHz": 3.15, "highest_NQR_line_MHz": 1.57}, "Sn": {"Vzz_1e21_V_per_m2": 7.78, "asymmetry": 0.0}}}, "ground_state": {"method": "r²SCAN", "program": "our DFT code", "energy_above_hull_meV_per_atom": 111, "magnetic_order": "none"}, "notes_on_the_results": {"notes": ["By Löwdin's projections, Ni's d orbitals hold 8.88 electrons, and dxy + dx²−y² − (dxz + dyz)/2 − dz² is −0.08, with z along the axis of Vzz. These counts move charge from anions to cations, so they compare only between sites with like neighbours, and to about 0.03 electron. A positive imbalance makes Vzz more positive, but uneven p orbitals, which aren't counted, often outweigh it.", "At Zr and Sn, a coarser mesh of k-points may change the gradient by up to a quarter, or by 0.04 × 10²¹ V/m² where it is small.", "The remaining notes are on the crystal's structure and ground state.", "The crystal lies 111 meV per atom above another structure of this formula, one from the Materials Project in space group F-43m."]}, "run_times": {"this_property": ["Our DFT code, r²SCAN single point with electric field gradients, 2 runs (6 atoms): 59 s (2,025 k-points) and 1.9 min (4,332 k-points) on 4 vCPUs (Intel Xeon).", "Our DFT code, r²SCAN single point (6 atoms, 1,008 k-points): 48 s on 4 vCPUs (Intel Xeon).", "Together these used 15 vCPU-minutes."]}}